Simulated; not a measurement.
{"formula": "NaFeTiTe3", "space_group": "P-1", "property": "magnetic ground state among collinear orders", "method": {"name": "r²SCAN", "program": "dft", "known_error": "On insulators without a U in our tests, it told rightly whether a magnet has a net moment or is an antiferromagnet in 124 of 135, missed measured ordered moments by 0.4 μB on average, and gave an order to 9 of 22 that really have none. Its competing phases and elements may have used any of our builds. Put on one zero, their energies agreed within 0.13 meV per atom in nine of ten, but about one magnetic run in fifty ended in another state."}, "notes": ["The moments are spins alone, and a site's is that within a sphere whose radius is about 0.4 of its atom's shortest bond.", "A label such as Fe1 counts that element's sites, in the structure's order.", "The values with spin–orbit coupling rest on a further run, with no atom moved and the spins started along c. All the others leave it out.", "r²SCAN's large moments can open a gap in a chalcogenide or pnictide of Fe, Co or Ni that is really a metal, as FeSe is, though a real gap may also be over twice as wide.", "r²SCAN puts the magnetic metals Cr, Fe and Co too low in energy beside many of their compounds, so this crystal's energy above the hull may be too high."], "caution": "Some of these results are doubtful; see the notes after them.", "structure": {"cell": {"a": 7.902, "b": 8.421, "c": 10.83, "alpha": 71.27, "beta": 69.33, "gamma": 89.58}, "sites": [["Na", "2i", 0.0035, 0.2383, 0.233], ["Na", "2i", 0.4912, 0.7564, 0.7684], ["Fe", "2i", 0.1512, 0.071, 0.9106], ["Fe", "2i", 0.2959, 0.906, 0.1095], ["Ti", "2i", 0.0365, 0.2956, 0.6809], ["Ti", "2i", 0.4369, 0.6839, 0.3361], ["Te", "2i", 0.101, 0.7287, 0.0369], ["Te", "2i", 0.1849, 0.4358, 0.3709], ["Te", "2i", 0.1911, 0.9175, 0.3595], ["Te", "2i", 0.3083, 0.0871, 0.6489], ["Te", "2i", 0.3083, 0.5553, 0.6355], ["Te", "2i", 0.4001, 0.2366, 0.9585]], "relaxed_in": "r²SCAN", "starting_structure": "a calculated one from the Open Quantum Materials Database"}, "values": {"magnetic_order": "antiferromagnetic", "kind_of_order_is_decided_in_this_method": true, "net_moment_μB_per_formula_unit": 0.0, "site_moments_μB": {"Fe1": [3.07, -3.07], "Fe2": [3.08, -3.08], "Ti2": [0.54, -0.54], "Ti1": [0.59, -0.59], "Te3": [0.05, -0.05], "Te1": [0.06, -0.06]}, "with_spin_orbit": {"sizes_of_spin_moments_μB": {"Fe": 3.07, "Ti": 0.57}}, "without_it_on_the_same_k_points": {"sizes_of_spin_moments_μB": {"Fe": 3.08, "Ti": 0.56}}, "list_of_orders_from_another_structure_or_filling": [{"order": "the ground state's order (spins opposed in 1/4 of the Fe–Fe pairs at 2.83 Å and 3/4 at 8.19 Å)", "energy_meV_per_magnetic_atom": -24}, {"order": "spins opposed in all of the Fe–Fe pairs at 2.83 Å and none at 8.19 Å", "energy_meV_per_magnetic_atom": -9.9}, {"order": "spins opposed in all of the Fe–Fe pairs at 2.83 Å and all at 8.19 Å", "energy_meV_per_magnetic_atom": -9.1}, {"order": "spins opposed in half of the Fe–Fe pairs at 2.83 Å and half at 8.19 Å (0.3 μB on Ti)", "energy_meV_per_magnetic_atom": -6.2}, {"order": "parallel spins on Fe with Ti opposed", "energy_meV_per_magnetic_atom": 0}]}, "ground_state": {"method": "r²SCAN", "program": "dft", "energy_above_hull_meV_per_atom": 14}, "notes_on_the_results": {"notes": ["By their coarse meshes of k-points, the list's energies can be several meV off.", "The runs in the list of orders had another structure, spin state or filling of the orbitals than the ground state, so their energies don't measure the coupling of its spins.", "The crystal's relaxation began in space group P2_1/m with 12 atoms in the primitive cell, and didn't keep that symmetry.", "Spins are parallel out to 2.77 Å, and opposed in all of the Fe2–Ti1 pairs at 2.88 Å and in all of the Fe1–Ti1 pairs at 3.02 Å.", "This is the lowest state found from 18 collinear starts. The list's distances and energies, per Fe or Ti atom, are from rougher runs with fewer k-points, on one structure from earlier in the search, far from the final one. With the two compared states relaxed and with the full k-points, this state lies 33 meV per Fe or Ti atom below the state whose large Fe spins are parallel. The list leaves out further states, from +0.6 up.", "Parallel spins gain 25 meV per Fe or Ti atom by a distortion that changes the crystal's symmetry, to which an opposed order led, and the comparison allows for that.", "The ground state's band edges weren't searched for again with spin–orbit coupling, so its gap with that may be too wide."]}}